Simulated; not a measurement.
{"formula": "CuSbS2", "space_group": "Pnma", "property": "point defect", "of": {"defect": "interstitial Cu"}, "method": {"name": "HSE06 supercell at one k-point, with the atoms held where r²SCAN+rVV10 left them after a search in PBEsol, and corrected for its size", "program": "VASP 6.6.1, with our DFT code for the band gap and the permittivities, and pydefect 0.10.1 for the correction", "known_error": "This sort of defect wasn't checked systematically, but donors' levels deeper than 0.1 eV were 0.3 eV from measured ones on average, and anion vacancies' 0.5 eV."}, "notes": ["Charges from +3 to −1 were calculated, in a supercell of 64 atoms whose images lie 9.7 Å apart. There, at one mean-value k-point, away from Γ, VASP relaxed ten defect structures with PBEsol, and then, with r²SCAN+rVV10, the best at each charge that the defect held. A relaxation stops, often at its first step in the second functional, once it is predicted to gain under 4 meV more in the first or 8 meV in the second, and that gain is counted. One that runs out of steps may have up to 50 meV left. The size correction (after Kumagai and Oba) uses a static permittivity of 15 to 38 by axis.", "VASP then ran HSE06 on three of the defect's structures and on the perfect cell, with the atoms held. Those are the states that were stable in r²SCAN or might become so, and the hybrid hasn't tested any other charge. The valence-band top is the perfect cell's highest level, moved by r²SCAN's step from its k-point to the true top, and the gap of 1.6 eV is HSE06's by our DFT code. These values leave out spin–orbit coupling, which hardly changes the ground state's gap.", "Where Cu has a partly filled d or f shell, its levels are less sure, since its structures and spins are r²SCAN's, and a hybrid too can misplace such a shell.", "Only its likeliest places were calculated, so a lower one may have been missed. Only the nearest neighbours are listed, so longer bonds may be left out.", "The remaining notes are on the crystal's structure and ground state.", "r²SCAN+rVV10 puts Cu's and Ag's filled d levels too high, so such a compound's gap is typically 0.6 to 1.1 eV too narrow, and can close."], "caution": "Some of these results are doubtful; see the notes after them.", "values": {"host_band_gap_eV": 1.62, "stable_charges": [1, -1], "transition_levels": [{"charges": "+1/-1", "above_valence_band_eV": 1.16, "below_conduction_band_eV": 0.46}]}, "structure": {"cell": {"a": 6.045, "b": 3.772, "c": 14.41}, "sites": [["Cu", "4c", 0.2458, 0.25, 0.1736], ["Sb", "4c", 0.2738, 0.25, 0.9364], ["S", "4c", 0.1216, 0.25, 0.3224], ["S", "4c", 0.378, 0.25, 0.5986]], "relaxed_in": "r²SCAN+rVV10", "starting_structure": "a measured one from the Crystallography Open Database"}, "ground_state": {"method": "r²SCAN+rVV10", "program": "our DFT code", "energy_above_hull_meV_per_atom": 2, "magnetic_order": "none"}, "notes_on_the_results": {"notes": ["As the Fermi level rises through the gap, the defect's charge goes from +1 to −1. (+1/−1) lies 1.16 eV above the valence-band top and 0.46 eV below the conduction-band bottom. It takes more than one electron at once (negative U), and there the charge 0 lies 0.37 eV higher.", "Counting from the valence-band top, the study from r²SCAN+rVV10's energies, in the same gap, has (+1/−1) at 1.22 eV.", "At a charge of +1, it has 3 S at 2.26 to 2.28 Å and 4 Cu at 2.56 to 2.75 Å. At a charge of −1, it has 3 S at 2.21 to 2.30 Å and 1 Sb at 2.53 Å, and one Sb atom has moved 1.2 Å away from it.", "At a charge of −1, HSE06 leaves a force of 0.7 eV/Å, net of any in the perfect cell, on an atom, so that state might gain up to some tenths of an eV by relaxing.", "The remaining notes are on the crystal's structure and ground state.", "Learned potentials relaxed some other structures of this formula and put them higher, and DFT didn't calculate them, so one may still be lower."]}, "run_times": {"this_property": ["Our DFT code, r²SCAN single point, 2 runs (16 atoms): 13 s (30 k-points) and 25 s (120 k-points) on 4 vCPUs (Intel Xeon).", "Our DFT code, r²SCAN single point with band energies (16 atoms, 30 k-points, bands at 56 k-points): 8 s on 16 vCPUs (AMD EPYC).", "Our DFT code, r²SCAN single point with band energies, 5 runs (16 atoms): from 12 s (30 k-points, bands at 15 k-points) to 23 s (30 k-points, bands at 29 k-points) on 4 vCPUs, summing to 89 s.", "Our DFT code, HSE06 single point with band energies (16 atoms, 64 k-points, bands at 4 k-points): 4.4 min on 16 vCPUs (AMD EPYC).", "Our DFT code, r²SCAN DFPT Γ-point phonons, permittivity and Born charges with their ground state (16 atoms, 80 k-points, further k-points of its own for the field's response): 1.9 min on 16 vCPUs (AMD EPYC).", "pydefect, finite-size charge corrections, 12 runs: 2 to 4 s each on 4 vCPUs, summing to 33 s.", "Its runs, timed or not, include those on the perfect crystal, and the semilocal search for the defect's structures."]}}